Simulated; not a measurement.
{"formula": "HoNi2Ge2", "space_group": "I4/mmm", "property": "plasma frequency and Fermi velocity", "method": {"name": "r²SCAN", "program": "Our DFT code and BoltzTraP2 26.3.1", "known_error": "In our tests on 28 metals, its plasma frequencies missed the measured ones by 13% in the median and were mostly too high, most of all in the magnets Fe and FeSn, at 1.7 and 2.6 times the measured."}, "notes": ["BoltzTraP2 interpolated the bands from 264 irreducible k-points. The sums over the Fermi surface are at 300 K, without spin–orbit coupling. The plasma frequency is Drude's, unscreened. All electrons are taken to have one mean free path λ, which isn't calculated. Correlations that make electrons heavier are left out.", "The remaining notes are on the crystal's structure and ground state.", "Ho is calculated as trivalent, with its 4f electrons held in the core, so their moment and levels are left out. Its PAW file is pslibrary's, regenerated with an added f projector that was set by agreement with VASP."], "values": {"plasma_frequency_eV": 4.97, "rms_fermi_velocity_1e5_m_per_s": 4.97, "resistivity_times_mean_free_path_1e-16_ohm_m2": 11.0, "lowest_plasma_frequency_eV": 4.46, "highest_plasma_frequency_eV": 5.85, "resistivity_times_mean_free_path_along_best_axis_1e-16_ohm_m2": 8.93, "resistivity_times_mean_free_path_along_worst_axis_1e-16_ohm_m2": 12.4}, "structure": {"cell": {"a": 4.025, "c": 9.697}, "sites": [["Ho", "2a", 0, 0, 0], ["Ni", "4d", 0, 0.5, 0.25], ["Ge", "4e", 0, 0, 0.3712]], "relaxed_in": "r²SCAN", "starting_structure": "a calculated one from the Materials Project"}, "ground_state": {"method": "r²SCAN", "program": "our DFT code", "energy_above_hull_meV_per_atom": 0, "magnetic_order_without_4f_moments": "none"}, "notes_on_the_results": {"notes": ["The plasma frequency is 4.46 eV in the ab plane and 5.85 along c, with a root mean square of 4.97. On their own k-mesh, these sums have 0.60 states per eV and atom at the Fermi level.", "The resistivity times λ is 12.4 × 10⁻¹⁶ Ω m² in the ab plane and 8.93 along c, with a harmonic mean of 11.0."]}, "run_times": {"this_property": ["Our DFT code, r²SCAN single point with band energies, 3 runs (5 atoms, 576 k-points): from 11 s (bands at 100 k-points) to 12 s (bands at 320 k-points) on 4 vCPUs (AMD EPYC), summing to 35 s.", "BoltzTraP2, band interpolation and Boltzmann transport, 2 runs (5 atoms, 4 bands): 7 s (100 irreducible k-points) and 9 s (264 irreducible k-points) on 4 vCPUs (AMD EPYC).", "Together these used 3.4 vCPU-minutes."]}}